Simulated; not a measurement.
{"property": "core-level binding energies and their shifts (XPS)", "surface": "hydroxylated monoclinic HfO₂(-111), with 2.3 terminal OH and 2.3 bridging OH per nm²", "species": "EtCOOH (propionic acid), adsorbed whole. 1 of its O is bonded to 1 Hf of the surface. It donates 1 hydrogen bond.", "structure_from": "r²SCAN+rVV10 in our DFT code relaxed it, after a search with a learned potential. It's the lowest structure found in which the adsorbate stays whole, but the search also met a lower product of a reaction. In that functional it lies at -1.69 eV from the clean slab and the free adsorbate.", "series": ["Core levels after adsorption of the carboxylic acids, RCOOH, on hydroxylated monoclinic HfO₂(-111), with 2.3 terminal OH and 2.3 bridging OH per nm², changing the group R", "Core levels after adsorption of ethyl compounds, EtX, on hydroxylated monoclinic HfO₂(-111), with 2.3 terminal OH and 2.3 bridging OH per nm², changing the head group X", "Core levels after adsorption of EtCOOH on hydroxylated crystalline oxides, changing the oxide", "Core levels after adsorption of EtCOOH on the metals, nitrides and oxides that meet in selective deposition, changing the surface", "Core levels after adsorption of EtCOOH on monoclinic HfO₂(-111), changing how the surface is ended"], "slab": "The slab was cut from the bulk crystal, with 3 trilayers, of which the lowest is held. Water was split on it, at places that were sought with the learned potential PET-MAD and ranked in r²SCAN+rVV10. Its back has the same ending, which is held too. Here its cell has 18 H, 80 O, 36 Hf and 3 C in all, on 1.31 nm², which makes 0.76 of the added species per nm². A terminal OH can lean over to bridge two Hf at almost no change of energy, so an adsorbate can move it. On the like face of ZrO₂ every OH is bridging.", "definition": "A binding energy is the energy that takes one electron out of that atom's core shell, with the other electrons relaxed and the nuclei held, as in the main line of an X-ray photoelectron spectrum (XPS). It counts from the clean face's vacuum level, with the substrate's own lines held where they are on the clean face, as spectra are aligned in practice. A measured spectrum counts from the sample's Fermi level, and so lies several eV lower, so it's the distances between the lines here, the substrate's included, that compare with one. A shift is this line less the other, so that a positive one is a higher binding energy. Its initial-state part is the change in the depth of the shell's Kohn–Sham level without a hole, and its final-state part is the rest, which is negative where the hole is better screened. Satellites, multiplets and vibrations are left out.", "method": "Plane-wave PAW DFT in VASP 6.6.1, in r²SCAN, HSE06 and PBEsol, all on that one structure, with a cutoff of 450 eV, real-space projectors, Gaussian smearing of 0.05 eV, the Γ point, and the Coulomb kernel cut off across the vacuum. The PAW files are H, O, Hf_sv_GW and C. Each energy is the difference of two self-consistent total energies, with and without the hole (ΔSCF). The hole is spherical and has no spin, and the rest of the core is frozen. The runs have no spin. The electron leaves the slab. Our own classical correction turns the thin slab, with a hole in every cell, into a thick solid with one hole. It treats the hole as a charge in a layered dielectric (after Komsa and Pasquarello, Phys. Rev. Lett. 110, 095505, 2013), whose permittivity is the slab's own answer to a field in r²SCAN. With a hole the bands' fillings are held, with few or no empty bands, so VASP's warnings of too few bands and of their order are expected. The energy is minimised until a step gains under 3 meV, or for at most 16 steps (twice, if those still gain over 30), in PBEsol from the ground state's orbitals, and then in each other functional from the last one's. That aims at the state which grows out of the ground state, though where the hole pulls an empty level down, electrons can drift into it. Charges are Bader's, from critic2, and count the hole's own. They're only a rough guide to a shift, since a hole makes its atom's basin swell, and the border between two atoms of one element moves easily. So a species' gain of Bader electrons overstates what the hole draws from the slab, most of all where its atom is bonded to the surface. A bond here is a distance within about 0.4 Å of the sum of two covalent radii.", "scale": "The calculation gives only differences, so each functional is made to match one measured line of each element, which no shift depends on: O 1s at 539.9 eV in H2O gas (as given by Ozaki et al., 2016); C 1s at 290.84 eV in CH4 gas (as given by Wang and Chong, 2025); Hf 4f7/2 at 14.2 eV from the Fermi level in hafnium (as given by the X-Ray Data Booklet), with HSE06 made to match r²SCAN on HfCl4 gas instead. ", "known_errors": "Our lab check was on OH, water and small molecules on oxides, half of them on TiO₂. r²SCAN missed 14 measured shifts between two lines of one element in one sample by 0.30 eV on average, or 11% of their mean size (HSE06 by 0.31 eV and PBEsol by 0.29 eV), and by 1.1 at most, and had the right sign in 14 of the 14 of 0.2 eV or more. It missed 4 distances between lines of unlike elements by 0.34 eV on average, or 0.16% (HSE06 by 0.26 eV and PBEsol by 0.53 eV), and by 0.5 at most. That met our own marks. It had no case like this one, with such a species on this sort of substrate, so these values' errors may be larger. A transition metal's own line in a compound is less sure: r²SCAN missed 6 measured shifts of Ti, Cr, Fe and Co between gases by 0.45 eV on average, or 18% (HSE06 by 0.30 eV). The scale of Hf is set in a metallic crystal, and carries over to other materials less well. On such scales r²SCAN's binding energies of gases were off from measurements by -0.1 to +0.1 eV for Sn, -1.2 to -0.3 eV for Ti, -1.1 to -0.3 eV for Cr, +0.3 to +0.4 eV for Fe and +0.2 to +0.9 eV for Co (at most 0.3%), and no other element was tested. A distance between such a line and another element's has that error too, and shifts between like compounds should be surer. On the molecules by which we chose the PAW files, r²SCAN's shifts differed on average from those of all-electron PySCF, whose whole core relaxes, by 0.03 eV for O (2%; 8 molecules; 0.05 eV in the final-state part alone), 0.05 eV for C (1%; 10 molecules; 0.03 eV in the final-state part alone) and 0.04 eV for Hf (2%; 3 molecules; 0.25 eV in the final-state part alone). In tests on a few insulators and semiconductors, a line moved by 0.03 eV on average and 0.16 at most with the holes twice as far apart, at the same coverage (21 holes, in PBEsol); by 0.03 eV on average and 0.10 at most with a thicker slab (9 holes, in PBEsol); by 0.01 eV on average and 0.08 at most with a finer k-mesh (15 holes, in PBEsol); by 0.03 eV on average and 0.13 at most with a cutoff of 600 eV and exact projectors (9 holes, in r²SCAN). Between our thin slabs of one compound, the distance of the substrate's own lines from each other varies by up to about 0.4 eV (0.7 in SrTiO₃). No shift of a surface species from a free molecule was checked against measurements, and such a one also has the error of the face's vacuum level. The lines are for this coverage, and include the field of the species in the other cells. In three PBEsol tests outside metals, a quarter of the coverage moved a line by 0.14 to 0.37 eV, or 14 to 27% of the species' change to the vacuum level. A line also depends on its structure: bonds 0.02 Å shorter moved one molecule's Hf 4f by 0.22 eV.", "substrate": {"about": "Its own lines are of a hole on one atom near the clean slab's middle, which is only 5 Å under its outermost atoms, moved by their initial-state shifts to the mean of that element's atoms there.", "binding_energy_eV": {"Hf 4f7/2": {"r²SCAN": 21.33, "HSE06": 21.31, "PBEsol": 20.97}, "O 1s": {"r²SCAN": 535.2, "HSE06": 535.2, "PBEsol": 535.35}}, "standard_deviation_of_those_atoms'_levels_in_r²SCAN_eV": {"Hf": 0.05, "O": 0.21}, "electronic_permittivity_in_the_slab's_middle_in_r²SCAN": 4.4, "change_of_the_vacuum_level_from_the_clean_face's_in_r²SCAN_eV": -0.4}, "lines": [{"line": "O 1s", "atom": "O1", "which_is": "O in EtCOOH, bonded to C, and to Hf of the surface", "atoms_like_it_with_itself": 1, "bond_lengths_ang": {"C": [1.25], "surface Hf": [2.19]}, "height_over_the_clean_face's_outermost_heavy_atom_ang": 0.4, "binding_energy_eV": {"r²SCAN": 537.46, "HSE06": 537.43, "PBEsol": 537.47}, "shifts": [{"from": "the substrate's own line", "eV": {"r²SCAN": 2.25, "HSE06": 2.24, "PBEsol": 2.12}, "initial-state_part_in_r²SCAN_eV": 1.03, "final-state_part_in_r²SCAN_eV": 1.22}, {"from": "free EtCOOH's O bonded to C", "eV": {"r²SCAN": -0.6, "HSE06": -0.63, "PBEsol": -0.66}, "initial-state_part_in_r²SCAN_eV": 1.0, "final-state_part_in_r²SCAN_eV": -1.6}], "in_r²SCAN": {"bader_charge_without_and_with_the_hole_e": [-1.27, -0.74], "species'_gain_of_bader_electrons_with_the_hole": 0.16, "correction_for_the_hole's_images_already_included_eV": 2.69}}, {"line": "C 1s", "atom": "C2", "which_is": "C in EtCOOH, bonded to 2 O and C", "atoms_like_it_with_itself": 1, "bond_lengths_ang": {"O": [1.25, 1.28], "C": [1.5]}, "height_over_the_clean_face's_outermost_heavy_atom_ang": 1.5, "doubt": "Its energy was slow to settle, probably as electrons drifted into a level that the hole pulls down. So every functional's value may include some or all of that transfer, and a measured line may be split, or lie higher. ", "binding_energy_eV": {"r²SCAN": 294.17, "HSE06": 294.51, "PBEsol": 293.99}, "shifts": [{"from": "free EtCOOH's C bonded to 2 O and C", "eV": {"r²SCAN": -0.8, "HSE06": -0.68, "PBEsol": -0.89}, "initial-state_part_in_r²SCAN_eV": 0.89, "final-state_part_in_r²SCAN_eV": -1.69}], "in_r²SCAN": {"bader_charge_without_and_with_the_hole_e": [1.62, 0.49], "species'_gain_of_bader_electrons_with_the_hole": 0.27, "correction_for_the_hole's_images_already_included_eV": 2.72}}, {"line": "O 1s", "atom": "O3", "which_is": "O in EtCOOH, bonded to H and C", "atoms_like_it_with_itself": 1, "bond_lengths_ang": {"H": [1.09], "C": [1.28]}, "hydrogen_bonds": ["donated to O, 1.36 Å from the H"], "height_over_the_clean_face's_outermost_heavy_atom_ang": 1.8, "binding_energy_eV": {"r²SCAN": 538.19, "HSE06": 538.19, "PBEsol": 538.15}, "shifts": [{"from": "the substrate's own line", "eV": {"r²SCAN": 2.98, "HSE06": 2.99, "PBEsol": 2.8}, "initial-state_part_in_r²SCAN_eV": 1.52, "final-state_part_in_r²SCAN_eV": 1.46}, {"from": "free EtCOOH's O bonded to H and C", "eV": {"r²SCAN": -1.82, "HSE06": -1.83, "PBEsol": -1.86}, "initial-state_part_in_r²SCAN_eV": -0.09, "final-state_part_in_r²SCAN_eV": -1.73}], "in_r²SCAN": {"bader_charge_without_and_with_the_hole_e": [-1.23, -0.71], "species'_gain_of_bader_electrons_with_the_hole": 0.18, "correction_for_the_hole's_images_already_included_eV": 2.76}}, {"line": "C 1s", "atom": "C4", "which_is": "C in EtCOOH, bonded to 3 H and C", "atoms_like_it_with_itself": 1, "bond_lengths_ang": {"H": [1.09, 1.09, 1.09], "C": [1.53]}, "height_over_the_clean_face's_outermost_heavy_atom_ang": 2.2, "binding_energy_eV": {"r²SCAN": 290.37, "HSE06": 290.41, "PBEsol": 290.31}, "shifts": [{"from": "free EtCOOH's C bonded to 3 H and C", "eV": {"r²SCAN": -0.56, "HSE06": -0.54, "PBEsol": -0.64}, "initial-state_part_in_r²SCAN_eV": 0.64, "final-state_part_in_r²SCAN_eV": -1.2}], "in_r²SCAN": {"bader_charge_without_and_with_the_hole_e": [0.03, -1.08], "species'_gain_of_bader_electrons_with_the_hole": 0.09, "correction_for_the_hole's_images_already_included_eV": 2.92}}, {"line": "C 1s", "atom": "C5", "which_is": "C in EtCOOH, bonded to 2 H and 2 C", "atoms_like_it_with_itself": 1, "bond_lengths_ang": {"H": [1.09, 1.09], "C": [1.5, 1.53]}, "height_over_the_clean_face's_outermost_heavy_atom_ang": 2.6, "binding_energy_eV": {"r²SCAN": 290.79, "HSE06": 290.86, "PBEsol": 290.76}, "shifts": [{"from": "free EtCOOH's C bonded to 2 H and 2 C", "eV": {"r²SCAN": -0.64, "HSE06": -0.61, "PBEsol": -0.69}, "initial-state_part_in_r²SCAN_eV": 0.41, "final-state_part_in_r²SCAN_eV": -1.05}], "in_r²SCAN": {"bader_charge_without_and_with_the_hole_e": [0.04, -1.08], "species'_gain_of_bader_electrons_with_the_hole": 0.11, "correction_for_the_hole's_images_already_included_eV": 2.95}}, {"line": "Hf 4f7/2", "atom": "Hf6", "which_is": "surface Hf bonded to 6 O, and to O of the species", "atoms_like_it_with_itself": 1, "bond_lengths_ang": {"O": [2.08, 2.13, 2.14, 2.15, 2.17, 2.25], "species O": [2.19]}, "height_over_the_clean_face's_outermost_heavy_atom_ang": -1.8, "binding_energy_eV": {"r²SCAN": 21.53, "HSE06": 21.53, "PBEsol": 21.16}, "shifts": [{"from": "the substrate's own line", "eV": {"r²SCAN": 0.2, "HSE06": 0.22, "PBEsol": 0.19}, "initial-state_part_in_r²SCAN_eV": 0.13, "final-state_part_in_r²SCAN_eV": 0.07}], "in_r²SCAN": {"bader_charge_without_and_with_the_hole_e": [2.69, 2.83], "correction_for_the_hole's_images_already_included_eV": 2.33}}], "agreement_of_the_functionals": {"shifts_whose_sign_they_agree_on": 8, "shifts_whose_sign_they_disagree_on": 0, "their_mean_span": "0.10 eV, or 8% of the shifts' mean size"}, "clean_face's_top_atoms'_binding_energies_in_r²SCAN_eV": ["O bonded to H and Hf, 0.0 Å deep: 535.96", "Hf bonded to 7 O, 1.9 Å deep: 21.28", "Hf bonded to 7 O, 2.2 Å deep: 21.59", "O bonded to H and 2 Hf, 0.6 Å deep: 536.22", "O bonded to 3 Hf, 1.3 Å deep: 534.75", "O bonded to 3 Hf, 1.2 Å deep: 535.15", "Hf bonded to 6 O, 1.9 Å deep: 21.52", "O bonded to 4 Hf, 2.8 Å deep: 535.51", "O bonded to 3 Hf, 2.0 Å deep: 534.75", "O bonded to 3 Hf, 1.7 Å deep: 535.11", "O bonded to 3 Hf, 3.2 Å deep: 535.19"], "structure": {"about": "In Å, with z along the outward normal. The atoms with lines are numbered, and the rest of the species and the slab's nearest atoms follow.", "cell_ang": [[11.87, 0.0, 0.0], [-4.945, 11.033, 0.0], [0.0, 0.0, 25.0]], "atoms": ["O1 0.00 0.00 0.00", "C2 0.60 0.17 1.08", "O3 1.73 -0.36 1.36", "C4 0.09 2.51 1.75", "C5 -0.01 1.03 2.14", "Hf6 -0.15 -0.08 -2.18", "H -0.38 3.13 2.52", "H 1.13 2.82 1.64", "H -0.41 2.70 0.80", "H 0.50 0.85 3.09", "H -1.06 0.75 2.25", "H 2.13 -0.99 0.56", "O 2.78 -1.79 -0.33", "H 3.67 -1.91 0.01", "O -0.08 -0.32 -4.24", "O 1.89 0.49 -2.18", "O -1.40 -1.71 -1.60", "O 0.99 -1.90 -2.31", "H -2.04 1.50 0.03", "O -0.57 2.02 -1.81", "O -2.21 0.35 -3.01", "H 1.90 -3.56 -0.61", "O 2.05 3.11 -1.05", "H 2.56 3.86 -0.65", "O -2.87 1.67 -0.43", "Hf 2.96 -1.34 -2.41", "Hf 0.37 3.87 -2.13", "Hf -3.17 -1.62 -2.64", "Hf -1.84 0.49 -5.12", "Hf -0.30 -3.51 -2.11", "Hf -2.64 2.33 -2.35"]}, "run_times": ["the ground state of a slab in VASP, in PBEsol and then r²SCAN and then HSE06, with its answer to a field (137 atoms): 3,489 s on 16 vCPUs (Intel Xeon).", "a core hole of a slab in VASP, in PBEsol and then r²SCAN and then HSE06, 6 runs (137 atoms): 2,683 to 3,858 s each on 16 vCPUs (AMD EPYC, Intel Xeon)."]}